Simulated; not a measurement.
{"formula": "Ba3Mg2In", "space_group": "Cmmm", "property": "Bader charges", "method": {"name": "r²SCAN, with Bader's analysis of the density", "program": "our DFT code", "known_error": "In our tests on over 100 crystals, our DFT code's and VASP's mean charges of an element differed by 0.01 e in the median, and by about 0.3 e at most, in perchlorates, where our DFT code's match a calculation with all the electrons."}, "notes": ["Sites are numbered by element in the order of the structure's list, and are given only where an element's atoms differ by 0.05 e or more.", "A Bader charge is not an oxidation state: in a salt it's usually smaller, and in an alloy it also counts how the atoms share the space.", "Our own script averages the atoms' charges, and gives any maximum of the density on a bond between two like atoms of a non-metal or metalloid to those atoms.", "Electrons between the atoms, as in an electride, count as an atom's unless the density has a maximum there."], "values": {"mean_charges_e": {"Ba": 0.98, "Mg": -0.76, "In": -1.42}, "charges_of_unlike_sites_e": {"Ba1": 1.03, "Ba2": 0.96}, "mean_basin_volumes_Å3": {"Ba": 34.7, "Mg": 44.3, "In": 51.3}}, "structure": {"cell": {"a": 6.133, "b": 18.405, "c": 4.321}, "sites": [["Ba", "2a", 0, 0, 0], ["Ba", "4i", 0, 0.3395, 0], ["Mg", "4j", 0, 0.171, 0.5], ["In", "2c", 0.5, 0, 0.5]], "relaxed_in": "r²SCAN", "starting_structure": "a calculated one from the Alexandria database"}, "ground_state": {"method": "r²SCAN", "program": "our DFT code", "energy_above_hull_meV_per_atom": 61, "magnetic_order": "none"}, "run_times": {"this_property": ["Our DFT code, r²SCAN single point with Bader charges (6 atoms, 384 k-points): 18 s on 4 vCPUs (AMD EPYC)."]}}